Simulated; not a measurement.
{"formula": "Y5Rh3", "space_group": "P-1", "property": "relaxed structure and formation energy", "method": {"name": "r²SCAN", "program": "dft", "known_error": "On alloys and other crystals with few anions or none in our tests, it missed measured formation enthalpies by 0.05 eV per atom and volumes by 1.5% on average. Its competing phases and elements may have used any of our builds. Put on one zero, their energies agreed within 0.13 meV per atom in nine of ten, but about one magnetic run in fifty ended in another state."}, "notes": ["The hull is built from a list of measured and predicted phases of these elements, in the same method. Most of those were relaxed by a learned potential and then loosely by DFT, which in a few left the potential's cell as it was.", "In our tests the cohesive energies of 22 transition metals missed by 0.4 eV per atom on average, and a compound carries its elements' errors in proportion.", "The states at the Fermi level are averaged over about 0.1 eV.", "A label such as Y1 counts that element's sites, in the structure's order.", "The formation energy is relative to hcp Y (ferromagnetic in r²SCAN, unlike the real metal; the moments lower that metal by about 40 meV per Y atom) and fcc Rh."], "values": {"formation_energy_eV_per_atom": -0.717, "energy_above_hull_meV_per_atom": 20, "cohesive_energy_eV_per_atom": 5.33, "band_gap_eV": 0.0, "states_at_fermi_level_per_eV_per_atom": 0.75, "unenhanced_sommerfeld_coefficient_mJ_per_K2_per_mol_of_atoms": 1.77, "density_g_per_cm3": 6.43, "volume_Å3_per_atom": 24.3, "magnetic_order": "none", "dimensions_of_bonding": 3, "is_polar": false, "nearest_neighbours_Å": {"Y–Rh": 2.71}, "neighbours": {"Y1": "4 Rh at 2.74 to 3.04 Å and 9 Y at 3.58 to 3.79 Å", "Y2": "5 Rh at 2.79 to 3.02 Å and 5 Y at 3.58 to 3.62 Å", "Y3": "4 Rh at 2.77 to 3.13 Å and 8 Y at 3.27 to 3.75 Å", "Y4": "5 Rh at 2.91 to 3.36 Å and 10 Y at 3.50 to 3.95 Å [1 more Rh at 3.83 Å]", "Y5": "4 Rh at 2.71 to 2.87 Å and 9 Y at 3.42 to 3.77 Å", "Rh1": "7 Y at 2.74 to 3.13 Å and 1 Rh at 2.80 Å", "Rh2": "8 Y at 2.71 to 3.36 Å and 2 Rh at 3.02 and 3.29 Å", "Rh3": "7 Y at 2.81 to 2.91 Å"}, "lowest_mixture_of_other_formulas": [{"formula": "Y3Rh2", "space_group": "I4/mcm", "share_of_atoms": 0.75, "formation_energy_eV_per_atom": -0.754, "structure_is_from": "the Materials Project"}, {"formula": "Y7Rh3", "space_group": "Pnma", "share_of_atoms": 0.25, "formation_energy_eV_per_atom": -0.613, "structure_is_by_analogy": true}], "energy_above_that_mixture_meV_per_atom": 1}, "structure": {"cell": {"a": 6.313, "b": 7.434, "c": 8.607, "alpha": 88.14, "beta": 78.84, "gamma": 78.89}, "sites": [["Y", "2i", 0.0019, 0.2011, 0.1545], ["Y", "2i", 0.1105, 0.3237, 0.74], ["Y", "2i", 0.2685, 0.9512, 0.4611], ["Y", "2i", 0.4056, 0.4051, 0.3178], ["Y", "2i", 0.4327, 0.7934, 0.06], ["Rh", "2i", 0.0419, 0.667, 0.5446], ["Rh", "2i", 0.2374, 0.5023, 0.0046], ["Rh", "2i", 0.3799, 0.9709, 0.7696]], "relaxed_in": "r²SCAN", "before_relaxation": {"source": "a calculated one from the Alexandria database", "space_group": "P-1", "cell": {"a": 6.298, "b": 7.509, "c": 8.634, "alpha": 87.93, "beta": 78.19, "gamma": 78.67}, "sites": [["Y", "2i", 0.0084, 0.1989, 0.1516], ["Y", "2i", 0.1129, 0.3261, 0.7387], ["Y", "2i", 0.2684, 0.9534, 0.4619], ["Y", "2i", 0.4094, 0.4043, 0.3171], ["Y", "2i", 0.4269, 0.7947, 0.0636], ["Rh", "2i", 0.0443, 0.6673, 0.5454], ["Rh", "2i", 0.2383, 0.5021, 0.0034], ["Rh", "2i", 0.3772, 0.9713, 0.7726]]}}, "notes_on_the_results": {"notes": ["DFT reaches this structure both by itself and after a learned potential has taken the relaxation's first steps. No distortion of lower symmetry was looked for, except any that an order of spins or orbitals brings, so the crystal may be unstable against one.", "The crystal lies 20 meV per atom above another structure of this formula, one built by analogy with a form of Y₅Ir₃, in space group P4/ncc. That structure has a formation energy of −0.737 eV per atom and 23.7 Å³ per atom, and is listed with 32 atoms in its primitive cell. On its own mesh of k-points, that structure's gap is zero in r²SCAN.", "No lower state came from starting with parallel or opposed spins."]}, "run_times": {"relaxation_and_ground_state": ["The learned potential PET-MAD, first guess at the structure, which DFT may not use (16 atoms): 10 s on 4 vCPUs (Intel Xeon).", "r²SCAN single point, 15 runs (16 atoms): from 9 s (96 k-points, light settings) to 63 s (96 k-points, spin-polarised, light settings) on 16 vCPUs, summing to 8.8 min.", "r²SCAN relaxation, 2 runs (16 atoms): 15 s (45 k-points, 4 steps) and 32 s (120 k-points, 6 steps) on 16 vCPUs (Intel Xeon).", "r²SCAN single point with band energies (16 atoms, 140 k-points, bands at 346 k-points): 60 s on 16 vCPUs (Intel Xeon).", "Together these used 2.8 vCPU-hours."]}}